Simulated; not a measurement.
{"formula": "CaSc2Au4In", "space_group": "R-3m", "property": "Mössbauer parameters", "of": {"nucleus": "197Au"}, "method": {"name": "r²SCAN", "program": "dft", "known_error": "Those of linear gold(I) were 11 to 38% too small, and those of square-planar gold(III) up to 1.9 mm/s off, most of all where the measured one is near zero."}, "notes": ["Spin–orbit coupling is left out, which can move the gradients at and beside Au and In. In our tests it moved some heavy elements' by next to nothing, and Bi's in Bi₂Se₃ by over half.", "The line was fitted to shifts from −1.47 to +2.45 mm/s, so one outside that range may be further off."], "caution": "Some of these results are doubtful; see the notes after them.", "structure": {"cell": {"a": 4.768, "c": 24.65}, "sites": [["Ca", "3a", 0, 0, 0], ["Sc", "6c", 0, 0, 0.2452], ["Au", "6c", 0, 0, 0.122], ["Au", "6c", 0, 0, 0.3829], ["In", "3b", 0, 0, 0.5]], "relaxed_in": "r²SCAN", "starting_structure": "a calculated one from the Alexandria database"}, "values": {"sites": {"Au1": {"isomer_shift_mm_per_s": null, "quadrupole_splitting_mm_per_s": -0.18, "Vzz_1e21_V_per_m2": -1.67, "asymmetry": 0, "Vzz_axis": "along c (along its bonds to Ca and Sc)"}, "Au2": {"isomer_shift_mm_per_s": null, "quadrupole_splitting_mm_per_s": -1.41, "Vzz_1e21_V_per_m2": -13.3, "asymmetry": 0, "Vzz_axis": "along c (towards a neighbouring In)"}}}, "ground_state": {"method": "r²SCAN", "program": "dft", "energy_above_hull_meV_per_atom": 106, "magnetic_order": "none"}, "notes_on_the_results": {"notes": ["The parameters are for atoms at rest. Velocities are for the γ ray of 77.3 keV. The splitting has the sign of eQVzz, for the ground level's tabulated quadrupole moment Q of +547 mb (Stone, IAEA, INDC(NDS)-0833, 2021). A site's number counts its element's sites in the structure's order.", "At Au1 the isomer shift comes out as +4.87 mm/s.", "At Au1, a coarser mesh of k-points changes the quadrupole splitting by 0.01 mm/s.", "At Au2 the isomer shift comes out as +6.01 mm/s.", "By Löwdin's projections in the DFT code, Au1's d orbitals hold 9.62 electrons, and dxy + dx²−y² − (dxz + dyz)/2 − dz² is −0.02, with z along the axis of Vzz; Au2's d orbitals hold 9.65 electrons, and dxy + dx²−y² − (dxz + dyz)/2 − dz² is 0.00, with z along the axis of Vzz. These counts move charge from anions to cations, so they compare only between sites with like neighbours, and to about 0.03 electron. A positive imbalance makes Vzz more positive, but uneven p orbitals, which aren't counted, often outweigh it.", "The isomer shift is against a source in Pt, from the density at the nucleus by a straight line that is fitted to the measured shifts of 12 sites. It misses those by nearly a fifth of their range, so the shift isn't given as a value."]}, "run_times": {"this_property": ["r²SCAN single point with electric field gradients (8 atoms, 2,916 k-points): 2.2 min on 4 vCPUs (Intel Xeon).", "r²SCAN single point with electric field gradients on a coarser k-mesh as a check (8 atoms, 1,323 k-points): 39 s on 4 vCPUs (Intel Xeon).", "r²SCAN single point (8 atoms, 578 k-points): 22 s on 4 vCPUs (AMD EPYC).", "Together these used 13 vCPU-minutes."]}}